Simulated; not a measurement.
{"formula": "Ba4AgTe3", "space_group": "Pmmm", "property": "optical response and colour of a metal", "method": {"name": "r²SCAN+rVV10", "program": "dft", "known_error": "In our tests on 21 metals, its reflectance near 633 nm missed the measured one by 4 percentage points in the median, but by 19 to 28 in copper, TiN and AuAl₂, and in an earlier test by 38 in VN."}, "notes": ["The spectrum is that of independent particles, without local fields or spin–orbit coupling. The free electrons' damping isn't calculated, but taken as 0.1 eV. The transitions between bands are smeared by 0.1 eV, and their lifetimes, which would smooth peaks and dips, are left out.", "A reflectance is a flat surface's at normal incidence, and the colour is that of its mirror reflection in daylight. They and ε are means over polarisations. The film is free-standing and has that mean ε, and the sunlight is AM1.5G. The sphere is far smaller than the wavelength, and a value for a range is a mean over photon energy.", "The lowest plasmon is taken as the first energy at which ε₁ rises through zero with an ε₂ under 2, or under 5 if that zero is sharp. The strongest peak of energy loss can lie far higher."], "values": {"unscreened_plasma_energy_of_free_electrons_eV": 1.73, "least_unscreened_plasma_energy_over_polarisations_eV": 1.44, "polarisation_of_plasmon_and_onset": "along a", "lowest_plasmon_eV": 0.92, "interband_onset_eV": null, "width_of_clear_window_above_plasmon_eV": 1.41, "reflectance_percent": {"450 nm": 31, "550 nm": 24, "633 nm": 19, "650 nm": 18}, "permittivity_at_633_nm": {"ε1": 6.3, "ε2": 0.62}, "interband_ε2": {"0.5 eV": 3.2, "0.75 eV": 3.0, "1 eV": 1.7, "1.25 eV": 1.1, "1.5 eV": 0.81, "2 eV": 0.55, "3 eV": 6.7, "5 eV": 5.9}, "colour_CIELAB": {"L*": 56, "a*": -6, "b*": -11, "C*": 12}, "sunlight_absorbed_by_an_opaque_piece_percent": 78, "daylight_through_a_10_nm_film_percent": 76, "width_of_hyperbolic_range_eV": 0.01, "absorption_of_a_small_sphere_in_water_um2_per_um3": {"400 to 700 nm": 7.5, "700 to 1350 nm": 3.3}, "mean_interband_ε2_from_800_to_2500_nm": 1.8}, "structure": {"cell": {"a": 4.898, "b": 6.956, "c": 9.96}, "sites": [["Ag", "1a", 0, 0, 0], ["Ba", "1e", 0, 0.5, 0], ["Ba", "1g", 0, 0.5, 0.5], ["Ba", "2s", 0.5, 0, 0.2522], ["Te", "1c", 0, 0, 0.5], ["Te", "2t", 0.5, 0.5, 0.2491]], "relaxed_in": "r²SCAN+rVV10", "starting_structure": "a calculated one from the Open Quantum Materials Database"}, "ground_state": {"method": "r²SCAN+rVV10", "program": "dft", "energy_above_hull_meV_per_atom": 97, "magnetic_order": "none"}, "notes_on_the_results": {"notes": ["The free electrons' plasma energy is 1.73 eV (2.2 along a, 1.4 along b and 1.5 along c). The plasmon is given for light polarised along a, where the crystal conducts best. With the transitions between bands, the lowest plasmon lies at 0.92 eV, where that polarisation's ε₁ rises through zero and ε₂, with the free electrons' part, is 1.5. By axis, the lowest plasmons are: 0.92 eV along a, 0.68 eV along b and none under 8 eV (a zero at 0.50 eV is too damped) along c.", "Up to 8 eV, the mean ε₂ of the transitions between bands has local peaks of 7.2 at 2.7 eV and 7.4 at 5.6 eV. For light polarised along a, the ε₂ of the transitions between bands is already over 1 at 0.3 eV, the lowest energy that is looked at, so no onset is given. But it falls under 1 higher up. Counting only energies below 5 eV, it stays there longest from 0.88 eV, and that stretch ends at 2.33 eV. It stays under 1 from the plasmon up to 2.33 eV, which is a clear window of 1.41 eV.", "At 633 nm, depending on the polarisation, it reflects 17% along a, 20% along b and 19% along c, a contrast of 2 points by the unrounded values.", "Between 0.5 and 5 eV, a small sphere of it in water absorbs with its most prominent peak at 0.71 eV, where its cross-section for each volume is 18 μm² per μm³ and ε is −3.4 + 1.9i for the polarisation that absorbs most. By 5 eV that cross-section has risen further, to 36. The sphere's plasmon needs ε₁ near −3.5 and a small ε₂.", "From 5.80 eV to 6.34 eV, ε₁ is negative for one polarisation and positive for another, and that is the widest of several such stretches. But to count as hyperbolic it has to be larger in size than ε₂ in both, and no such range is 0.05 eV wide. Within that stretch it comes nearest at 6.04 eV, where ε is 0.90 + 5.9i along a, −0.61 + 6.2i along b and 0.67 + 6.9i along c.", "The remaining notes are on the crystal's structure and ground state.", "The crystal's relaxation began in space group Pm with 8 atoms in the primitive cell, and ended within 0.03 Å of the higher symmetry of space group Pmmm."]}, "run_times": {"this_property": ["r²SCAN+rVV10 single point with independent-particle optics (8 atoms, 196 k-points, 98-point k-mesh for the optics, 164 bands, k·p interpolation between the k-points): 39 s on 16 vCPUs (AMD EPYC)."]}}